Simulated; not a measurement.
{"subject": "A step of wet etching: the Si–O bond of Si(OH)₃–OAl(OH)₃⁻, attacked in water by HF₂⁻, with 3 further water molecules", "context": "The cluster is a free molecule that stands for one site of a silicate of Al, with no lattice to hold it. A metal starts with at most four neighbours here, fewer than it has in many solids, and so may react far more easily than its film. Its levels include its uptake of water, which is taken to be fast, so they aren't like for like with a nonmetal's. It can take up only the case's own few waters, which it shares with any second metal, so it may still have too few. The etchant is met in buffered and dilute HF. Clusters and etchants are crossed systematically, so this needn't be a workable etch, and one step's rate isn't a film's etch rate.", "cluster_smiles": "[OH][Al-]([OH])([OH])[O:2][Si:1](O)(O)O", "etchant_smiles": "[F-:3].F", "numbered_atoms": "1 is the centre, 2 leaves it, and 3 or an atom like it attacks. Protons on N, O, S and halogens are free to move, so the names are of the starting forms.", "total_charge": -2, "method": {"search": "A learned potential (OrbMol-v2), with a correction for the solvent that we fitted to DFT, searched at random for the complexes, intermediates and saddles, with protons passing directly or by way of the other molecules. It kept only paths on which the named etchant breaks the named bond, though a water may bind the centre too, and which leave the cluster's other bonds whole. So an attack by another of the molecules, on another bond or on a capping group may be faster. It also left out structures with a further bridge to a metal, which can be much lower. Most of that search ran on a quicker network that we taught to copy the potential, which then refined the lowest. A second search tried more of the waters on each metal, and other ways of sharing them and their protons, at the minima and saddles of the likelier paths, and a third did so again at those that then seemed to decide the barrier. DFT converged those that seemed clearly lower, and ωB97M-V chose among them. B3LYP-D4 binds each of a metal's ligands about 10 kJ/mol more weakly than ωB97M-V. That, and its liking for H₃O⁺, were then allowed for in choosing those forms, the paths and the side wells. All structures are closed shells, so no path by way of radicals, or of the solid's own electrons and holes, was searched.", "structures_and_vibrations": "B3LYP-D4 in PySCF, in a C-PCM continuum of water with SMD's radii (but at least 2 Å for metals), then converged the lowest candidates, followed each saddle downhill to both its ends by relaxations in short steps, and gave the vibrations, by differences of its forces. Its basis is def2-SVP on H to F, and def2-TZVP on heavier atoms without the main groups' f functions, with diffuse functions on N, chalcogens and halogens. Every structure, vibration and energy here is from DFT or beyond. ", "energies": "Final energies are single points by PySCF, in the def2-TZVPD basis with density fitting, in SMD's continuum of water at 25 °C, with SMD18's radii for Br and I and at least 2 Å for each metal. Elements past Kr have def2's scalar-relativistic core potentials, and there is no other relativity, no spin–orbit coupling and no counterpoise correction. The second continuum is C-PCM, with 1.2 times the van der Waals radii (1.32 Å for H, and at least 2.4 Å for metals) and no surface tensions. The values in a vacuum are on the same structures. There most ions with two or more negative charges don't bind their last electrons, which only the basis holds in. CCSD(T) is a composite estimate of its basis limit in a vacuum, with ωB97M-V's solvation energy added: Hartree–Fock in quadruple zeta, MP2's correlation extrapolated from triple and quadruple zeta (both by PySCF), and Psi4's DLPNO-CCSD(T) less its local MP2 in triple zeta, with its normal cut-offs, but for a tight one on pairs and looser ones on triples. The bases are jun-cc-pV(n+d)Z for H, B to F and Al to Cl, cc-pwCVnZ for the d block, and aug-cc-pwCVnZ less its highest diffuse shell for the heavier p block, with core potentials from Cu on. The d block's outer cores and the heavier p block's d shells are correlated, and other cores are frozen. On 14 small reactions of ours, the local approximation was 0.014 eV (0.6% of their mean size) from canonical CCSD(T) on average, and at most 0.04 eV (3%), and bound every complex a little too weakly.", "charges_and_bond_orders": "Charges, Wiberg's bond orders (both in intrinsic atomic orbitals) and frontier levels are ωB97M-V's in SMD. Atoms are numbered by their lines in that point's own structure, and angles are in degrees.", "free_energies": "A free energy adds to each method's energy the zero-point and thermal terms of a rigid rotor and harmonic oscillator, with Grimme's free-rotor entropy for soft modes, at 1 mol/L. Each state is the lowest arrangement that was found for it, with no symmetry number or entropy of conformers, so values are for one bond. Changes of conformer and of hydrogen bonds, the moves of protons away from an intermediate's centre or within the reactants' and products' complexes, and a metal's uptake of water are all taken to be fast.", "barriers_and_rates": "The barrier is the largest rise in free energy along the path, from the separate reactants, their complex, or any intermediate that is reached before that rise's top. B3LYP-D4, with estimated thermal terms, judges which minima off the path are so reached. But where such a minimum seemed deep enough to raise the barrier, and its way in lay within about 30 kJ/mol of that top, ωB97M-V at 25 °C settles it for all methods. Every method's barrier is along the path that is lowest by ωB97M-V, which needn't be its own lowest. Rates are Eyring's, with no tunnelling or recrossing. The continuum is that of pure water at 25 °C at every temperature, which is a rough stand-in for a hot or concentrated bath, and its own entropy is counted in the energy. Bringing molecules together costs a gas's entropy here, so a barrier from the separate reactants probably grows too fast with temperature, by roughly 15 kJ/mol in 100 K, and these rates give no reliable activation energy."}, "known_errors": "These calculations missed their check against measurements, in every method. On 31 measured rates of molecules in water, ωB97M-V's barriers are 13 kJ/mol (17%) off on average, which is over a hundredfold in rate. It orders 49 of 53 clearly different pairs of molecules' rates rightly, but its differences are about as far off as the measured ones are large. Against 19 etch rates of Si, Ge and their compounds, each taken as one site's barrier, it's 27 kJ/mol (30%) off, and orders only 16 of 21 clear pairs rightly, so it doesn't predict selectivities. Its 22 activation energies are 30 kJ/mol (51%) too low on average. No molecule tested an oxidation, fluoride's attack on Si, or any bond of Si or Ge but Si–O, and nothing tested HfO₂, ZrO₂, a low-k film or any III–V compound but AlN. For Si–O bonds, ωB97M-V's barriers are 13 kJ/mol (19%) too high on average for four methylsiloxanes with H₃O⁺ and OH⁻, but 30 (30%) too low against six etch rates of silica. In our own tests, three new searches in place of the one, with an earlier and less thorough way of following them up, moved 102 barriers by 4 kJ/mol (6%) on average, 13 of them by over 10, and by at most 26. Converging and vibrating the structures again in a triple-zeta basis on every atom moved 21 smaller cases' barriers by 1.2 kJ/mol (1.4%) on average, and by at most 4. The forces leave out the grid's response. Adding it, on a finer grid, moved 34 structures' free energies by 0.3 kJ/mol on average (0.4% of a typical barrier), and by at most 3.", "separate_reactants": {"about": "The zero of every level is the cluster alone at 1 mol/L, and the etchant together with its waters at 1 mol/L, each in the continuum. Its metal has taken up no more water there, so the other levels include any that it then binds. The etchant's waters are arranged as in a further search, for forms with fewer hydrogen bonds, whose softer vibrations lower the free energy. ", "cluster": {"centre": "Si6", "centre's_charge": 1.94, "centre's_neighbours": [{"atoms": "Si6–O5", "group": "O(Al), which leaves", "length_ang": 1.606, "bond_order": 0.81, "charge": -1.09, "hydrogen_bonds_accepted": 0}, {"atoms": "Si6–O7", "group": "OH", "length_ang": 1.648, "bond_order": 0.72, "charge": -0.92, "hydrogen_bonds_accepted": 0, "angle_from_the_leaving_atom": 114}, {"atoms": "Si6–O8", "group": "OH", "length_ang": 1.651, "bond_order": 0.72, "charge": -0.92, "hydrogen_bonds_accepted": 0, "angle_from_the_leaving_atom": 112}, {"atoms": "Si6–O9", "group": "OH", "length_ang": 1.644, "bond_order": 0.74, "charge": -0.95, "hydrogen_bonds_accepted": 0, "angle_from_the_leaving_atom": 110}], "highest_filled_eV": -10.406, "lowest_empty_eV": 0.567}, "etchant_with_its_waters": {"molecules": "HF₂⁻ + 3 H₂O", "highest_filled_eV": -11.33, "imaginary_modes_counted_as_real_per_cm": ["52i"]}}, "mechanism": "associative: the centre takes a new group, and the bond breaks afterwards", "lowest_path_found": [{"point": "the reactants' complex", "molecules": "AlSiH₇O₇ + 2 F⁻ + 3 H₂O", "free_energy_at_25_C_kJ_per_mol": {"ωB97M-V": 11.3, "PBE0-D3(BJ)": 4.3, "r²SCAN-D4": -6.8, "LC-ωPBE-D3(BJ)": 14.7, "ωB97M-V in C-PCM": 10.3}, "energy_without_thermal_terms_by_ωB97M-V_kJ_per_mol": -86.2, "centre": "Si6", "centre's_charge": 1.92, "centre's_neighbours": [{"atoms": "Si6–O5", "group": "O(Al), which leaves", "length_ang": 1.609, "bond_order": 0.79, "charge": -1.07, "hydrogen_bonds_accepted": 0}, {"atoms": "Si6–O7", "group": "OH", "length_ang": 1.651, "bond_order": 0.72, "charge": -0.93, "hydrogen_bonds_accepted": 0, "angle_from_the_leaving_atom": 113}, {"atoms": "Si6–O8", "group": "OH", "length_ang": 1.639, "bond_order": 0.75, "charge": -0.96, "hydrogen_bonds_accepted": 0, "angle_from_the_leaving_atom": 111}, {"atoms": "Si6–O9", "group": "OH", "length_ang": 1.641, "bond_order": 0.75, "charge": -0.96, "hydrogen_bonds_accepted": 0, "angle_from_the_leaving_atom": 111}]}, {"point": "saddle 1", "what": "Between the two ends of its descents, Si6–F10 forms.", "unstable_mode_per_cm": "160i", "that_mode_mostly_changes": ["Si6–F10"], "free_energy_at_25_C_kJ_per_mol": {"ωB97M-V": 63.5, "PBE0-D3(BJ)": 64.3, "r²SCAN-D4": 51.9, "LC-ωPBE-D3(BJ)": 70.5, "ωB97M-V in C-PCM": 60.5}, "energy_without_thermal_terms_by_ωB97M-V_kJ_per_mol": -27.6, "centre": "Si6", "centre's_charge": 1.89, "centre's_neighbours": [{"atoms": "Si6–O5", "group": "O(Al), which leaves", "length_ang": 1.62, "bond_order": 0.76, "charge": -1.08, "hydrogen_bonds_accepted": 0}, {"atoms": "Si6–O7", "group": "OH", "length_ang": 1.687, "bond_order": 0.66, "charge": -0.89, "hydrogen_bonds_accepted": 1, "angle_from_the_leaving_atom": 117}, {"atoms": "Si6–O8", "group": "OH", "length_ang": 1.701, "bond_order": 0.64, "charge": -0.98, "hydrogen_bonds_accepted": 0, "angle_from_the_leaving_atom": 101}, {"atoms": "Si6–O9", "group": "OH", "length_ang": 1.67, "bond_order": 0.71, "charge": -0.93, "hydrogen_bonds_accepted": 0, "angle_from_the_leaving_atom": 119}, {"atoms": "Si6–F10", "group": "F", "length_ang": 2.085, "bond_order": 0.27, "charge": -0.7, "hydrogen_bonds_accepted": 1, "angle_from_the_leaving_atom": 87}]}, {"point": "intermediate 1", "what": "an adduct", "molecules": "AlSiH₇O₇F⁻ + F⁻ + 3 H₂O", "free_energy_at_25_C_kJ_per_mol": {"ωB97M-V": 61.6, "PBE0-D3(BJ)": 59.9, "r²SCAN-D4": 48.1, "LC-ωPBE-D3(BJ)": 67.5, "ωB97M-V in C-PCM": 59.2}, "energy_without_thermal_terms_by_ωB97M-V_kJ_per_mol": -35.4, "centre": "Si6", "centre's_charge": 1.89, "centre's_neighbours": [{"atoms": "Si6–O5", "group": "O(Al), which leaves", "length_ang": 1.635, "bond_order": 0.74, "charge": -1.08, "hydrogen_bonds_accepted": 0}, {"atoms": "Si6–O7", "group": "OH", "length_ang": 1.702, "bond_order": 0.64, "charge": -0.89, "hydrogen_bonds_accepted": 1, "angle_from_the_leaving_atom": 120}, {"atoms": "Si6–O8", "group": "OH", "length_ang": 1.767, "bond_order": 0.55, "charge": -0.92, "hydrogen_bonds_accepted": 1, "angle_from_the_leaving_atom": 97}, {"atoms": "Si6–O9", "group": "OH", "length_ang": 1.691, "bond_order": 0.69, "charge": -0.93, "hydrogen_bonds_accepted": 0, "angle_from_the_leaving_atom": 117}, {"atoms": "Si6–F10", "group": "F", "length_ang": 1.801, "bond_order": 0.42, "charge": -0.64, "hydrogen_bonds_accepted": 1, "angle_from_the_leaving_atom": 92}]}, {"point": "saddle 2", "what": "Between the two ends of its descents, H21 moves from F11 to O13 and H25 moves from O13 to O5.", "unstable_mode_per_cm": "691i", "that_mode_mostly_changes": ["O5–H25", "O13–H25", "F11–H21", "O13–H21"], "free_energy_at_25_C_kJ_per_mol": {"ωB97M-V": 69.2, "PBE0-D3(BJ)": 65.5, "r²SCAN-D4": 50.4, "LC-ωPBE-D3(BJ)": 71.1, "ωB97M-V in C-PCM": 63.1}, "energy_without_thermal_terms_by_ωB97M-V_kJ_per_mol": -17.5, "centre": "Si6", "centre's_charge": 1.9, "centre's_neighbours": [{"atoms": "Si6–O5", "group": "O(Al), which leaves", "length_ang": 1.732, "bond_order": 0.55, "charge": -1.01, "hydrogen_bonds_accepted": 1}, {"atoms": "Si6–O7", "group": "OH", "length_ang": 1.7, "bond_order": 0.65, "charge": -0.9, "hydrogen_bonds_accepted": 1, "angle_from_the_leaving_atom": 90}, {"atoms": "Si6–O8", "group": "OH", "length_ang": 1.7, "bond_order": 0.66, "charge": -0.9, "hydrogen_bonds_accepted": 1, "angle_from_the_leaving_atom": 90}, {"atoms": "Si6–O9", "group": "OH", "length_ang": 1.675, "bond_order": 0.71, "charge": -0.94, "hydrogen_bonds_accepted": 0, "angle_from_the_leaving_atom": 96}, {"atoms": "Si6–F10", "group": "F", "length_ang": 1.763, "bond_order": 0.46, "charge": -0.67, "hydrogen_bonds_accepted": 0, "angle_from_the_leaving_atom": 176}], "other_changing_bonds": [{"atoms": "O5–H25", "length_ang": 1.298, "bond_order": 0.33}, {"atoms": "F11–H21", "length_ang": 1.19, "bond_order": 0.36}, {"atoms": "O13–H21", "length_ang": 1.164, "bond_order": 0.47}, {"atoms": "O13–H25", "length_ang": 1.138, "bond_order": 0.5}]}, {"point": "intermediate 2", "what": "an adduct", "molecules": "AlSiH₇O₇F⁻ + F⁻ + 3 H₂O", "free_energy_at_25_C_kJ_per_mol": {"ωB97M-V": 44.7, "PBE0-D3(BJ)": 46.5, "r²SCAN-D4": 33.3, "LC-ωPBE-D3(BJ)": 52.8, "ωB97M-V in C-PCM": 38.3}, "energy_without_thermal_terms_by_ωB97M-V_kJ_per_mol": -57.6, "centre": "Si6", "centre's_charge": 1.91, "centre's_neighbours": [{"atoms": "Si6–O5", "group": "OH(Al), which leaves", "length_ang": 1.863, "bond_order": 0.42, "charge": -0.9, "hydrogen_bonds_accepted": 0}, {"atoms": "Si6–O7", "group": "OH", "length_ang": 1.689, "bond_order": 0.66, "charge": -0.89, "hydrogen_bonds_accepted": 1, "angle_from_the_leaving_atom": 86}, {"atoms": "Si6–O8", "group": "OH", "length_ang": 1.668, "bond_order": 0.72, "charge": -0.94, "hydrogen_bonds_accepted": 0, "angle_from_the_leaving_atom": 92}, {"atoms": "Si6–O9", "group": "OH", "length_ang": 1.66, "bond_order": 0.73, "charge": -0.94, "hydrogen_bonds_accepted": 0, "angle_from_the_leaving_atom": 92}, {"atoms": "Si6–F11", "group": "F", "length_ang": 1.718, "bond_order": 0.49, "charge": -0.66, "hydrogen_bonds_accepted": 0, "angle_from_the_leaving_atom": 177}]}, {"point": "saddle 3", "what": "Between the two ends of its descents, Si6–O5 breaks.", "unstable_mode_per_cm": "144i", "that_mode_mostly_changes": ["O5–Si6"], "free_energy_at_25_C_kJ_per_mol": {"ωB97M-V": 49.0, "PBE0-D3(BJ)": 52.6, "r²SCAN-D4": 38.3, "LC-ωPBE-D3(BJ)": 59.3, "ωB97M-V in C-PCM": 45.1}, "energy_without_thermal_terms_by_ωB97M-V_kJ_per_mol": -49.0, "centre": "Si6", "centre's_charge": 1.93, "centre's_neighbours": [{"atoms": "Si6–O5", "group": "OH(Al), which leaves", "length_ang": 2.255, "bond_order": 0.23, "charge": -0.93, "hydrogen_bonds_accepted": 0}, {"atoms": "Si6–O7", "group": "OH", "length_ang": 1.646, "bond_order": 0.75, "charge": -0.94, "hydrogen_bonds_accepted": 0, "angle_from_the_leaving_atom": 84}, {"atoms": "Si6–O8", "group": "OH", "length_ang": 1.643, "bond_order": 0.76, "charge": -0.95, "hydrogen_bonds_accepted": 0, "angle_from_the_leaving_atom": 85}, {"atoms": "Si6–O9", "group": "OH", "length_ang": 1.646, "bond_order": 0.75, "charge": -0.93, "hydrogen_bonds_accepted": 0, "angle_from_the_leaving_atom": 87}, {"atoms": "Si6–F11", "group": "F", "length_ang": 1.666, "bond_order": 0.53, "charge": -0.64, "hydrogen_bonds_accepted": 0, "angle_from_the_leaving_atom": 178}]}, {"point": "the products' complex", "molecules": "AlH₄O₄⁻ + SiH₃O₃F + F⁻ + 3 H₂O", "free_energy_at_25_C_kJ_per_mol": {"ωB97M-V": 28.5, "PBE0-D3(BJ)": 19.1, "r²SCAN-D4": 9.0, "LC-ωPBE-D3(BJ)": 35.9, "ωB97M-V in C-PCM": 17.6}, "energy_without_thermal_terms_by_ωB97M-V_kJ_per_mol": -65.3, "centre": "Si6", "centre's_charge": 1.97, "centre's_neighbours": [{"atoms": "Si6–O5", "group": "OH(Al), which leaves", "length_ang": 3.566, "bond_order": 0, "charge": -0.95, "hydrogen_bonds_accepted": 1}, {"atoms": "Si6–O7", "group": "OH", "length_ang": 1.62, "bond_order": 0.79, "charge": -0.96, "hydrogen_bonds_accepted": 0}, {"atoms": "Si6–O8", "group": "OH", "length_ang": 1.618, "bond_order": 0.8, "charge": -0.97, "hydrogen_bonds_accepted": 0}, {"atoms": "Si6–O9", "group": "OH", "length_ang": 1.628, "bond_order": 0.76, "charge": -0.94, "hydrogen_bonds_accepted": 1}, {"atoms": "Si6–F10", "group": "F", "length_ang": 1.619, "bond_order": 0.6, "charge": -0.6, "hydrogen_bonds_accepted": 0}]}], "barrier": {"at_25_C_kJ_per_mol": {"ωB97M-V": 69.2, "PBE0-D3(BJ)": 65.5, "r²SCAN-D4": 58.7, "LC-ωPBE-D3(BJ)": 71.1, "ωB97M-V in C-PCM": 63.1}, "range_over_the_methods_kJ_per_mol": 12.4, "that_range_as_percent_of_ωB97M-V's_barrier": 18, "by_ωB97M-V_it_runs": "from the separate reactants to saddle 2", "its_parts_by_ωB97M-V_kJ_per_mol": {"energy_in_a_vacuum": 190.0, "the_continuum": -207.5, "zero_point_energy": 13.2, "thermal_enthalpy": -12.9, "minus_T_times_entropy": 86.4}, "the_same_rise_by_the_structures'_B3LYP-D4_kJ_per_mol": 70.0}, "rates": [{"celsius": 25, "barrier_by_ωB97M-V_kJ_per_mol": 69.2, "log10_of_the_rate_per_second_with_1_mol_per_L_of_etchant": {"ωB97M-V": 0.7, "PBE0-D3(BJ)": 1.3, "r²SCAN-D4": 2.5, "LC-ωPBE-D3(BJ)": 0.3, "ωB97M-V in C-PCM": 1.7}}, {"celsius": 80, "barrier_by_ωB97M-V_kJ_per_mol": 84.1, "log10_of_the_rate_per_second_with_1_mol_per_L_of_etchant": {"ωB97M-V": 0.4, "PBE0-D3(BJ)": 1.0, "r²SCAN-D4": 3.0, "LC-ωPBE-D3(BJ)": 0.1, "ωB97M-V in C-PCM": 1.3}}], "net_reaction": {"about": "That bond's reaction with the neutral reagent, between separate molecules in the continuum with no explicit water, each at 1 mol/L but for water, which is pure. Against eight measured equilibria, ωB97M-V's net reactions are 28 kJ/mol (109%) too favourable for the four in which HF replaces a borate's OH, and 6 (47%) off on average for the rest. Against the NBS tables (Wagman et al., J. Phys. Chem. Ref. Data 11, Suppl. 2, 1982), ωB97M-V in SMD hydrates a lone HF 14 kJ/mol (43%) too weakly, and a water 4 kJ/mol (16%) too strongly, which by itself makes the side with HF too high.", "smiles": "F + [OH][Al-]([OH])([OH])[O][Si](O)(O)O >> O[Si](O)(O)F + [OH][Al-]([OH])([OH])[OH]", "free_energy_at_25_C_kJ_per_mol": {"ωB97M-V": -10.3, "PBE0-D3(BJ)": -7.5, "r²SCAN-D4": -10.8, "LC-ωPBE-D3(BJ)": -8.1, "CCSD(T)": -10.2, "ωB97M-V in C-PCM": -0.2}, "energy_without_thermal_terms_by_ωB97M-V_kJ_per_mol": 7.0}, "other_saddles_or_held_points": {"about": "These are the structures' own B3LYP-D4 energies, with no thermal terms, above the reactants' complex. None is on the paths above.", "list": [{"between": ["the reactants' complex", "an adduct"], "is_a_saddle": true, "energy_kJ_per_mol": 77.1, "changing_bonds_ang": ["Si–F 2.27", "O–H 1.35", "F–H 1.04"]}, {"between": ["intermediate 1", "an adduct"], "is_a_saddle": true, "energy_kJ_per_mol": 84.7, "changing_bonds_ang": ["O–H 1.22", "O–H 1.51", "O–H 1.04", "O–H 1.20"]}, {"between": ["the reactants' complex", "intermediate 2"], "is_a_saddle": true, "energy_kJ_per_mol": 91.5, "changing_bonds_ang": ["O–H 1.31", "Si–F 2.21", "F–H 1.07"]}]}, "starts_in_the_search": 9362, "doubts": ["With a charge of -2, the continuum's errors are likely to be much larger than usual."], "series": ["Si(OH)₃ bound to a metal through O, in which what changes is the group that leaves", "Si(OH)₃–OAl(OH)₃⁻ with each etchant"], "structures_ang": {"the separate cluster": ["O 1.105 -1.327 -2.375", "Al 0.993 -0.065 -1.155", "O 2.656 0.481 -0.985", "O -0.158 1.234 -1.548", "O 0.311 -0.672 0.365", "Si -0.845 -0.169 1.360", "O -0.302 0.356 2.824", "O -1.900 -1.383 1.733", "O -1.627 1.117 0.699", "H 0.286 -1.773 -2.626", "H 2.823 1.187 -0.347", "H 0.060 1.892 -2.220", "H 0.039 -0.305 3.444", "H -2.213 -1.940 1.004", "H -1.228 1.368 -0.175"], "the reactants' complex": ["O -0.806 -2.739 -1.109", "Al -0.884 -1.424 0.046", "O -1.862 -1.631 1.485", "O 0.833 -1.098 0.597", "O -1.437 -0.012 -0.804", "Si -1.188 1.566 -0.997", "O -2.333 2.276 -1.953", "O -1.325 2.365 0.427", "O 0.254 1.853 -1.727", "F 2.145 0.140 -1.166", "F 1.268 0.202 2.630", "O -1.278 0.843 2.653", "O 1.178 -1.753 -2.872", "O 2.808 1.690 0.998", "H -0.542 -3.613 -0.789", "H -1.681 -2.380 2.069", "H 1.003 -0.582 1.486", "H -2.287 2.088 -2.902", "H -1.325 1.815 1.258", "H 0.995 1.215 -1.534", "H 1.418 -0.651 -0.104", "H -1.621 -0.027 2.343", "H -0.303 0.672 2.737", "H 0.484 -2.157 -2.303", "H 1.571 -1.054 -2.303", "H 2.265 1.206 1.663", "H 2.648 1.188 0.169"], "saddle 1": ["O 0.258 -1.881 0.589", "Al -1.245 -0.894 0.408", "O -2.506 -1.865 -0.352", "O -1.562 -0.415 2.075", "O -0.982 0.445 -0.649", "Si 0.153 1.405 -1.295", "O 1.759 1.089 -0.883", "O -0.006 2.804 -0.340", "O -0.175 2.215 -2.718", "F 0.540 -0.150 -2.630", "F 1.837 -1.633 2.311", "O -0.117 1.949 2.415", "O -1.228 -2.100 -2.869", "O 2.424 0.981 1.794", "H 1.092 -1.753 1.502", "H -2.747 -2.699 0.074", "H -2.481 -0.244 2.321", "H 2.076 0.306 -1.359", "H -0.096 2.594 0.611", "H -0.072 1.615 -3.471", "H 0.715 -2.135 -0.226", "H 0.808 1.630 2.296", "H -0.662 1.129 2.336", "H -0.575 -1.360 -2.766", "H -1.738 -2.091 -2.029", "H 2.236 1.021 0.826", "H 2.294 0.036 2.027"], "intermediate 1": ["O -1.029 -2.792 -0.384", "Al -1.142 -1.263 0.503", "O -2.463 -1.185 1.653", "O 0.419 -1.270 1.440", "O -1.222 0.119 -0.525", "Si -0.385 1.362 -1.179", "O 1.275 1.538 -0.843", "O -0.738 2.546 0.086", "O -1.187 2.317 -2.321", "F 0.168 0.337 -2.552", "F 0.645 0.044 3.400", "O 0.501 2.560 2.530", "O 0.980 -2.211 -2.184", "O 2.469 -0.871 -0.235", "H -1.805 -3.060 -0.894", "H -2.604 -1.951 2.225", "H 1.247 -1.156 0.890", "H 1.437 2.127 -0.093", "H -1.687 2.657 0.235", "H -1.162 1.924 -3.205", "H 0.522 -0.662 2.352", "H 0.029 2.517 1.662", "H 0.544 1.627 2.850", "H 0.272 -2.530 -1.570", "H 0.677 -1.304 -2.414", "H 2.143 0.028 -0.486", "H 2.095 -1.450 -0.941"], "saddle 2": ["O -0.872 2.466 0.494", "Al -1.228 0.753 0.721", "O -1.336 0.381 2.447", "O -2.664 0.184 -0.137", "O 0.083 -0.202 0.022", "Si 1.229 -1.394 0.539", "O 2.499 -0.305 0.237", "O 0.683 -2.434 -0.689", "O 0.639 -1.546 2.099", "F 2.437 -2.611 0.947", "F -0.408 2.779 -2.212", "O -2.049 -2.259 -1.296", "O 0.341 0.549 -2.278", "O 1.915 2.348 0.983", "H -0.771 2.715 -0.449", "H -0.990 1.038 3.066", "H -3.540 0.445 0.176", "H 3.370 -0.675 0.440", "H 1.148 -3.282 -0.702", "H -0.078 -0.912 2.327", "H -0.037 1.650 -2.273", "H -2.323 -1.404 -0.887", "H -1.091 -2.331 -1.086", "H -0.265 0.027 -2.826", "H 0.239 0.161 -1.213", "H 0.945 2.431 0.833", "H 2.124 1.425 0.716"], "intermediate 2": ["O 0.324 -2.530 -1.399", "Al -0.355 -1.682 -0.011", "O -2.104 -1.878 0.055", "O 0.388 -2.078 1.530", "O 0.028 0.059 -0.304", "Si 0.276 1.109 -1.823", "O 1.385 1.983 -0.896", "O -1.327 1.572 -1.825", "O 0.771 -0.201 -2.714", "F -0.793 1.459 1.649", "F 0.567 2.136 -3.169", "O 1.021 0.136 3.000", "O -2.981 0.743 0.354", "O 2.978 0.992 1.164", "H -2.248 1.062 0.940", "H -2.538 -2.289 -0.705", "H -0.242 0.644 0.480", "H 1.767 2.733 -1.374", "H -1.898 1.223 -1.108", "H 0.696 -1.092 -2.294", "H 1.133 -3.039 -1.257", "H 0.318 0.713 2.600", "H 0.032 -2.831 2.020", "H -2.786 -0.219 0.255", "H 0.841 -0.733 2.562", "H 2.332 0.684 1.840", "H 2.415 1.325 0.429"], "saddle 3": ["O -0.118 -1.803 1.982", "Al -0.157 -1.394 0.270", "O 0.850 -2.527 -0.633", "O -1.818 -1.268 -0.330", "O 0.417 0.265 -0.017", "Si 0.235 1.435 -1.936", "O 1.729 0.823 -2.256", "O 0.076 2.744 -0.954", "O -1.094 0.521 -2.259", "F -0.539 2.219 1.517", "F 0.164 2.305 -3.355", "O -0.251 0.493 3.547", "O -2.886 1.031 0.921", "O 3.175 -1.159 -0.924", "H -2.583 0.206 0.484", "H 0.582 -2.732 -1.540", "H 0.143 0.896 0.686", "H 2.146 0.190 -1.632", "H -0.144 2.612 0.005", "H -1.429 -0.117 -1.586", "H 0.612 -2.357 2.290", "H -0.352 1.185 2.850", "H -2.354 -2.055 -0.496", "H -2.049 1.499 1.154", "H -0.197 -0.345 3.031", "H 3.464 -0.928 -0.029", "H 2.377 -1.737 -0.790"], "the products' complex": ["O -2.074 -1.918 0.636", "Al -1.867 -1.032 -0.884", "O -3.206 -1.272 -2.003", "O -0.398 -1.516 -1.762", "O -1.650 0.673 -0.479", "Si 1.618 1.450 -1.675", "O 0.086 1.910 -1.933", "O 2.440 2.328 -0.593", "O 1.729 -0.139 -1.336", "F 2.386 1.748 -3.069", "F 1.834 1.971 1.805", "O -0.263 -1.363 2.581", "O 2.176 -0.631 1.424", "O -0.723 1.374 2.066", "H -2.286 -2.860 0.573", "H -4.098 -1.132 -1.659", "H -0.301 -2.432 -2.054", "H -0.634 1.443 -1.382", "H 2.200 2.216 0.392", "H 0.919 -0.724 -1.538", "H -1.353 0.912 0.429", "H 0.604 -1.215 2.137", "H -0.890 -1.624 1.858", "H 2.067 -0.602 0.450", "H 2.105 0.326 1.674", "H -0.642 0.447 2.382", "H 0.222 1.662 1.959"]}, "run_times": ["search by a learned potential (OrbMol-v2) plus a model of solvation (27 atoms): 798 s on 32 vCPUs (AMD EPYC).", "convergence of saddles, with the descents to their ends, by B3LYP-D4 in C-PCM water, in PySCF, 6 runs (27 atoms): 410 to 833 s each on 16 vCPUs (AMD EPYC, Intel Xeon).", "relaxation of the lowest candidates by B3LYP-D4 in C-PCM water, in PySCF, 4 runs (27 atoms): 366 to 555 s each on 16 vCPUs (AMD EPYC, Intel Xeon).", "search by a learned potential (OrbMol-v2) plus a model of solvation, 5 runs (12 to 27 atoms): 138 to 1,571 s each on 16 vCPUs (AMD EPYC, Intel Xeon).", "vibrations by B3LYP-D4 in C-PCM water, in PySCF, 7 runs (27 atoms): 522 to 1,025 s each on 32 vCPUs (AMD EPYC, Intel Xeon).", "def2-TZVPD single points in PySCF, in four functionals in SMD water, and in ωB97M-V also in C-PCM and a vacuum, 8 runs (27 atoms): 621 to 818 s each on 8 vCPUs (AMD EPYC).", "relaxation of the lowest candidates by B3LYP-D4 in C-PCM water, in PySCF (15 atoms): 170 s on 8 vCPUs (AMD EPYC).", "vibrations by B3LYP-D4 in C-PCM water, in PySCF (15 atoms): 213 s on 16 vCPUs (AMD EPYC).", "relaxation of the lowest candidates by B3LYP-D4 in C-PCM water, in PySCF, 7 runs (2 to 12 atoms): 12 to 130 s each on 4 vCPUs (AMD EPYC, Intel Xeon).", "vibrations by B3LYP-D4 in C-PCM water, in PySCF, 6 runs (2 to 12 atoms): 7 to 189 s each on 4 vCPUs (AMD EPYC, Intel Xeon).", "def2-TZVPD single points in PySCF, in four functionals in SMD water, and in ωB97M-V also in C-PCM and a vacuum, 6 runs (2 to 15 atoms): 11 to 252 s each on 4 vCPUs (AMD EPYC, Intel Xeon).", "search by a learned potential (OrbMol-v2) plus a model of solvation, 3 runs (2 to 9 atoms): 11 to 176 s each on 4 vCPUs (AMD EPYC)."]}